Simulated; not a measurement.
{"material": "amorphous Si₈₆N₁₄ at 2.344 g/cm³", "family": "covalent amorphous films", "design": {"base": "Si", "second": "N", "second_percent": 14, "third": null, "third_percent": 0, "fourth": null, "fourth_percent": 0, "packing": 96}, "nominal_atomic_percent": {"N": 14.0, "Si": 86.0}, "method": "One cell of this glass, which learned potentials quenched from the melt and DFT then relaxed. One cell's values scatter about the glass's. Springs hindered gas molecules from forming while it was hot, and where there is Si they also hinder any O from bonding to C or H. The density is an input. So fast a quench leaves far more dangling bonds than a real film has, and the composition may really crystallise or unmix. VASP then calculated the cells in r²SCAN+rVV10 at one k-point, without spin. A cell counts as relaxed if no force is over 0.15 eV/Å. A learned potential proposes how the ions follow a strain or a field, and directions in which it slides are pinned. That can leave one cell's modulus a fifth too high. The moduli are Voigt's averages, an upper bound. Neighbours are counted within 0.4 Å of the sum of their covalent radii but not across four-membered rings, and their means are over the atoms other than hydrogen. The mean bond length averages each kind of bond's median, and leaves out bonds to hydrogen. The formation energy is from the elements' crystals and molecules, whose runs had their own cutoff and k-meshes, with no correction. The electrons' responses are plain r²SCAN's. The spectrum is of independent electrons on a finer mesh, with the empty bands raised by HSE06's shift. The index is at 633 nm, from ε∞ in a finite field, with that spectrum's dispersion. A defect's absorption can pull a cell's index below √ε∞.", "check_against_measurements": {"summary": "Against measurements on deposited films, at their measured densities, this method's mean error, and its root-mean-square error in a change, were: Young's modulus 15% high and 31% (9 cases, and 4 with no value); index 31% high and 76% (10 cases, and 7 with no value); dielectric constant κ 4% low and 23% (13 cases, and 1 with no value). Over amorphous materials of all sorts, they were 1% high and 2% for 50 bond lengths, and 1% high and 13% for 53 coordination numbers. The index did no better than predicting no change. No formation energy or thermal conductivity was compared.", "properties": {"Young's modulus": {"bar": "missed, with an error in a change of 31%, against a bar of 22% and 143% for predicting no change", "least_change_taken_as_resolved": "37%"}, "dielectric constant κ": {"bar": "missed, with an error in a change of 23%, against a bar of 15% and 40% for predicting no change", "least_change_taken_as_resolved": "27%"}, "mean bond length": {"bar": "missed, with an error in a change of 2.7% among films, against a bar of 2% and 22% for predicting no change", "least_change_taken_as_resolved": "4%"}, "mean coordination number": {"bar": "missed, with an error in a change of 13% (15% among films), against a bar of 10% and 69% for predicting no change", "least_change_taken_as_resolved": "17%"}}, "failed": {"refractive index": "an error in a change of 76%, against a bar of 3.5% and 18% for predicting no change"}}, "atoms_in_the_cell": {"N": 14, "Si": 86}, "density_g_per_cm3": 2.344, "youngs_modulus_gpa": 128.452, "mean_coordination": 3.82, "mean_bond_length_angstrom": 2.225, "formation_energy_ev_per_atom": -0.008, "pressure_gpa": -0.612, "bulk_modulus_gpa": 82.588, "shear_modulus_gpa": 51.763, "failures": [], "structure_from_the_learned_potential": {"cubic_cell_side_angstrom": 12.276, "positions_angstrom": {"N": [[7.108, 4.985, 8.149], [3.341, 10.882, 9.385], [11.431, 6.641, 6.108], [10.294, 2.081, 3.057], [0.129, 0.655, 6.235], [0.487, 2.494, 4.261], [12.047, 12.017, 3.503], [8.64, 7.423, 6.923], [8.517, 4.372, 3.001], [10.511, 4.232, 4.963], [9.605, 11.789, 2.201], [9.807, 5.036, 7.604], [9.45, 6.836, 4.233], [7.838, 5.085, 5.549]], "Si": [[2.706, 6.408, 2.399], [2.616, 10.544, 6.135], [6.967, 1.271, 3.461], [4.265, 5.515, 5.891], [7.473, 0.24, 9.867], [2.399, 10.211, 1.901], [5.152, 9.42, 3.648], [9.173, 11.456, 5.821], [12.018, 10.614, 9.856], [2.099, 11.582, 0.058], [2.898, 0.114, 4.755], [10.945, 9.619, 11.737], [2.364, 8.036, 10.153], [0.796, 6.824, 11.326], [4.061, 11.418, 3.036], [11.048, 7.457, 10.205], [1.678, 3.526, 5.099], [3.449, 2.543, 2.602], [9.364, 11.235, 0.527], [8.671, 2.677, 2.578], [11.094, 4.96, 6.456], [7.22, 7.683, 9.863], [7.043, 5.385, 2.677], [3.914, 3.86, 7.58], [7.342, 9.548, 2.909], [10.866, 9.108, 8.538], [5.041, 0.955, 1.93], [8.545, 8.679, 8.187], [0.629, 6.705, 1.393], [5.797, 5.217, 0.699], [3.909, 2.003, 10.472], [6.154, 2.264, 9.794], [6.899, 3.886, 11.368], [11.678, 0.493, 9.083], [5.999, 11.203, 11.219], [0.784, 7.236, 5.908], [4.305, 7.341, 7.342], [3.068, 1.716, 8.256], [10.961, 0.562, 2.409], [0.669, 3.836, 7.172], [9.973, 7.576, 5.728], [3.751, 4.526, 1.416], [2.728, 3.538, 11.834], [0.664, 9.491, 5.298], [7.665, 8.05, 12.076], [11.506, 8.631, 1.533], [3.952, 8.314, 1.898], [11.297, 3.997, 10.654], [0.681, 0.776, 4.573], [6.19, 3.515, 7.819], [1.221, 4.703, 10.584], [4.583, 9.219, 5.936], [0.301, 10.301, 3.124], [5.372, 7.438, 0.076], [0.811, 1.577, 7.626], [9.551, 7.11, 0.93], [4.279, 0.302, 12.033], [11.35, 3.319, 3.731], [8.399, 11.58, 3.497], [6.254, 4.776, 4.814], [1.41, 2.684, 1.28], [4.789, 7.721, 9.825], [12.079, 4.487, 1.82], [3.543, 11.748, 7.898], [10.818, 9.7, 6.224], [8.382, 7.359, 2.937], [7.847, 11.051, 7.785], [5.991, 2.529, 5.396], [9.105, 0.88, 11.45], [11.196, 1.687, 10.946], [10.937, 0.11, 6.917], [2.01, 10.33, 10.339], [7.33, 10.158, 0.593], [8.638, 2.924, 0.282], [5.609, 10.773, 7.356], [7.687, 5.406, 9.772], [4.886, 10.041, 9.505], [2.054, 7.29, 7.923], [3.67, 2.29, 4.968], [8.262, 5.677, 7.078], [0.191, 0.835, 0.505], [9.999, 5.362, 9.325], [2.11, 5.028, 8.506], [2.259, 5.8, 4.626], [10.263, 4.724, 0.359], [9.135, 5.109, 4.415]]}}, "structure_relaxed_by_dft": {"cubic_cell_side_angstrom": 12.276, "positions_angstrom": {"N": [[7.117, 4.978, 8.134], [3.351, 10.891, 9.397], [11.443, 6.624, 6.078], [10.302, 2.077, 3.036], [0.127, 0.656, 6.254], [0.491, 2.484, 4.276], [12.07, 12.011, 3.488], [8.659, 7.419, 6.928], [8.534, 4.37, 2.983], [10.524, 4.229, 4.947], [9.602, 11.785, 2.213], [9.818, 5.027, 7.582], [9.461, 6.85, 4.225], [7.849, 5.088, 5.527]], "Si": [[2.722, 6.402, 2.409], [2.604, 10.553, 6.15], [6.955, 1.255, 3.47], [4.271, 5.562, 5.897], [7.465, 0.221, 9.878], [2.378, 10.189, 1.876], [5.138, 9.427, 3.66], [9.196, 11.438, 5.831], [12.01, 10.626, 9.845], [2.062, 11.58, 0.046], [2.906, 0.12, 4.766], [10.919, 9.631, 11.738], [2.347, 8.026, 10.163], [0.776, 6.831, 11.344], [4.022, 11.409, 3.03], [11.03, 7.443, 10.218], [1.687, 3.525, 5.109], [3.443, 2.534, 2.606], [9.352, 11.241, 0.53], [8.667, 2.668, 2.572], [11.117, 4.945, 6.443], [7.181, 7.657, 9.846], [7.065, 5.399, 2.667], [3.912, 3.911, 7.592], [7.328, 9.544, 2.91], [10.835, 9.11, 8.56], [5.012, 0.937, 1.925], [8.517, 8.665, 8.211], [0.649, 6.694, 1.414], [5.817, 5.259, 0.697], [3.914, 1.992, 10.478], [6.165, 2.253, 9.792], [6.898, 3.899, 11.366], [11.693, 0.52, 9.104], [5.987, 11.164, 11.222], [0.795, 7.232, 5.91], [4.278, 7.372, 7.388], [3.1, 1.736, 8.241], [10.966, 0.555, 2.403], [0.684, 3.828, 7.19], [9.991, 7.579, 5.722], [3.789, 4.526, 1.436], [2.766, 3.556, 11.837], [0.672, 9.493, 5.294], [7.668, 8.033, 12.042], [11.525, 8.62, 1.523], [3.954, 8.314, 1.916], [11.33, 4.008, 10.646], [0.69, 0.763, 4.589], [6.178, 3.516, 7.821], [1.25, 4.722, 10.598], [4.553, 9.206, 5.941], [0.307, 10.282, 3.124], [5.34, 7.479, 0.053], [0.84, 1.578, 7.653], [9.541, 7.09, 0.896], [4.271, 0.278, 12.028], [11.36, 3.314, 3.715], [8.395, 11.564, 3.51], [6.248, 4.807, 4.794], [1.434, 2.68, 1.269], [4.763, 7.725, 9.882], [12.103, 4.478, 1.818], [3.54, 11.765, 7.909], [10.835, 9.694, 6.233], [8.395, 7.375, 2.923], [7.824, 11.011, 7.79], [5.969, 2.568, 5.387], [9.104, 0.878, 11.453], [11.196, 1.708, 10.955], [10.9, 0.204, 6.925], [2.005, 10.325, 10.328], [7.331, 10.13, 0.584], [8.627, 2.909, 0.277], [5.584, 10.766, 7.346], [7.707, 5.395, 9.763], [4.896, 10.014, 9.502], [2.008, 7.31, 7.931], [3.667, 2.295, 4.962], [8.264, 5.675, 7.061], [0.18, 0.838, 0.513], [10.014, 5.348, 9.31], [2.108, 5.059, 8.513], [2.265, 5.791, 4.63], [10.269, 4.71, 0.364], [9.15, 5.112, 4.395]]}}, "run_times": ["melt and quenches on learned NEPs in LAMMPS, and an anneal on PET-MAD-S 1.6, 6 runs (100 atoms): 4,361 to 4,563 s each on 4 vCPUs (AMD EPYC).", "r²SCAN+rVV10 relaxation in VASP, 6 runs (100 atoms): 287 to 1,006 s each on 16 vCPUs (AMD EPYC, Intel Xeon).", "r²SCAN response to a field in VASP, with no result, 3 runs: 66 to 140 s each on 16 vCPUs (AMD EPYC, Intel Xeon).", "r²SCAN+rVV10 elastic constants in VASP, 6 runs (100 atoms): 1,189 to 3,548 s each on 16 vCPUs (AMD EPYC).", "HSE06 levels in VASP, 4 runs (100 atoms): 128 to 310 s each on 16 vCPUs (AMD EPYC).", "r²SCAN optical spectrum in VASP, 4 runs (100 atoms): 614 to 942 s each on 16 vCPUs (AMD EPYC).", "r²SCAN response to a field in VASP (100 atoms): 2,953 s on 16 vCPUs (AMD EPYC).", "r²SCAN+rVV10 force constants in VASP (100 atoms): 1,356 s on 16 vCPUs (Intel Xeon)."]}